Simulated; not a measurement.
{"formula": "Na3CuH4", "space_group": "Pmn2_1", "property": "relaxed structure and formation energy", "method": {"name": "r²SCAN", "program": "dft", "known_error": "On compounds other than oxides and halides in our tests, it missed measured formation enthalpies by 0.06 eV per atom and volumes by 1.6% on average. Its competing phases and elements may have used any of our builds. Put on one zero, their energies agreed within 0.13 meV per atom in nine of ten, but about one magnetic run in fifty ended in another state."}, "notes": ["A learned potential took the relaxation's first steps, and DFT finished it. No distortion of lower symmetry was looked for, except any that an order of spins or orbitals brings, so the crystal may be unstable against one.", "The hull is built from a list of measured and predicted phases of these elements, in the same method. Most of those were relaxed by a learned potential and then loosely by DFT, which in a few left the potential's cell as it was.", "In our tests the cohesive energies of 22 transition metals missed by 0.4 eV per atom on average, and a compound carries its elements' errors in proportion.", "The formation energy leaves out zero-point energy, which matters with so much hydrogen.", "A label such as Na1 counts that element's sites, in the structure's order.", "The formation energy is relative to bcc Na, fcc Cu and H₂ molecules.", "Our list of phases has no other structure of this formula, so none was compared.", "The gap in r²SCAN is typically 20 to 30% too narrow, by our tests."], "structure": {"cell": {"a": 6.771, "b": 5.904, "c": 5.4}, "sites": [["Na", "2a", 0, 0.1153, 0], ["Na", "4b", 0.2431, 0.3259, 0.498], ["Cu", "2a", 0, 0.8092, 0.4933], ["H", "2a", 0, 0.078, 0.5726], ["H", "2a", 0, 0.7895, 0.1943], ["H", "4b", 0.2057, 0.6933, 0.5875]], "relaxed_in": "r²SCAN", "before_relaxation": {"source": "a calculated one from the Alexandria database", "space_group": "Pmn2_1", "cell": {"a": 6.821, "b": 5.929, "c": 5.442}, "sites": [["Na", "2a", 0, 0.1199, 0], ["Na", "4b", 0.2438, 0.3242, 0.4977], ["Cu", "2a", 0, 0.8092, 0.4954], ["H", "2a", 0, 0.0796, 0.5774], ["H", "2a", 0, 0.7936, 0.1945], ["H", "4b", 0.2068, 0.6913, 0.5878]]}}, "values": {"formation_energy_eV_per_atom": -0.201, "energy_above_hull_meV_per_atom": 40, "cohesive_energy_eV_per_atom": 2.26, "band_gap_eV": 2.42, "gap_is_direct": false, "least_direct_gap_eV": 2.43, "density_g_per_cm3": 2.1, "volume_Å3_per_atom": 13.49, "magnetic_order": "none", "dimensions_of_bonding": 3, "is_polar": true, "nearest_neighbours_Å": {"Cu–H": 1.62, "Na–H": 2.15}, "neighbours": {"Na1": "4 H (1 at 2.19, 1 at 2.32 and 2 at 2.34 Å) [NaH₄ tetrahedron, angles 104 to 117°]", "Na2": "4 H (1 at 2.15, 2 at 2.24 and 1 at 2.25 Å) [NaH₄ tetrahedron, angles 105 to 121°]", "Cu": "4 H (1 at 1.62, 2 at 1.63 and 1 at 1.64 Å) [CuH₄ tetrahedron, angles 106 to 117°]", "H1": "1 Cu at 1.64 Å and 3 Na (2 at 2.24 and 1 at 2.32 Å)", "H2": "1 Cu at 1.62 Å and 3 Na (2 at 2.15 and 1 at 2.19 Å)", "H3": "1 Cu at 1.63 Å and 3 Na (1 at 2.24, 1 at 2.25 and 1 at 2.34 Å)"}, "shortest_distances_of_other_pairs_Å": {"Na–Na": 3.13, "Na–Cu": 3.22}, "lowest_mixture_of_other_formulas": [{"formula": "Na2CuH3", "space_group": "Cmce", "share_of_atoms": 0.75, "formation_energy_eV_per_atom": -0.225, "structure_is_by_analogy": true}, {"formula": "NaH", "space_group": "Fm-3m", "share_of_atoms": 0.25, "formation_energy_eV_per_atom": -0.288, "structure_is_from": "the Materials Project"}], "energy_above_that_mixture_meV_per_atom": 40}, "notes_on_the_results": {"notes": ["Through its 4 H, each Na shares corners with 8 Na (Na–H–Na 92 to 109°) and 4 Cu. Through its 4 H, Cu shares corners with 12 Na.", "The relaxed crystal is itself among the listed phases, one from Alexandria.", "No moments survive from a start with parallel spins.", "The band gap is indirect, from Γ to a point near k = (0, 0.14, 0). At their nearest, the two edges' k-points lie 0.15 Å⁻¹ apart. The least direct gap lies at a point near k = (0, 0.08, 0). Here k is in the reciprocal axes of the conventional cell."]}, "run_times": {"relaxation_and_ground_state": ["The learned potential PET-MAD, first guess at the structure, which DFT may not use (16 atoms): 17 s on 4 vCPUs (AMD EPYC).", "r²SCAN single point, 2 runs (16 atoms): 10 s (200 k-points) and 44 s (48 k-points, spin-polarised) on 4 vCPUs (AMD EPYC).", "r²SCAN relaxation (16 atoms, 48 k-points, 5 steps): 18 s on 4 vCPUs (Intel Xeon 6975P-C).", "r²SCAN single point with band energies, 4 runs (16 atoms, 48 k-points): from 6 s (bands at 5 k-points) to 19 s (bands at 72 k-points) on 4 vCPUs, summing to 46 s.", "Together these used 9.0 vCPU-minutes."]}}